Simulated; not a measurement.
{"formula": "Sr2YAg5S6", "space_group": "C2/m", "property": "point defect", "of": {"defect": "Y on Sr's site"}, "method": {"name": "HSE06 supercell at one k-point, with the atoms held where r²SCAN left them after a search in PBEsol, and corrected for its size", "program": "VASP 6.6.1, with our DFT code for the band gap and the permittivities, and pydefect 0.10.1 for the correction"}, "notes": ["Charges from +1 to −1 were calculated, in a supercell of 70 atoms whose images lie 11.2 Å apart. There, at one mean-value k-point, away from Γ, VASP relaxed ten defect structures with PBEsol, and then, with r²SCAN, the best at each charge that the defect held. A relaxation stops, often at its first step in the second functional, once it is predicted to gain under 4 meV more in the first or 8 meV in the second, and that gain is counted. One that runs out of steps may have up to 50 meV left. The size correction (after Kumagai and Oba) uses a static permittivity of 13.9 to 15.1 by axis.", "Only the nearest neighbours are listed, so longer bonds may be left out.", "A shallow level's depth isn't the hybrid's own, since the model takes its mass and permittivity from the study in r²SCAN.", "The remaining notes are on the crystal's structure and ground state.", "r²SCAN puts Cu's and Ag's filled d levels too high, so such a compound's gap is typically 0.6 to 1.1 eV too narrow, and can close."], "caution": "Some of these results are doubtful; see the notes after them.", "values": {"host_band_gap_eV": 2.29, "stable_charges": [1, 0], "further_charges_may_be_stable": true, "transition_levels": [{"charges": "+1/0", "above_valence_band_eV": 2.26, "below_conduction_band_eV": 0.03, "kind": "shallow donor"}]}, "structure": {"cell": {"a": 13.724, "b": 4.048, "c": 11.226, "beta": 96.6}, "sites": [["Ag", "2a", 0, 0, 0], ["Ag", "4i", 0.0122, 0, 0.2509], ["Ag", "4i", 0.3479, 0, 0.0415], ["Sr", "4i", 0.2568, 0, 0.6953], ["Y", "2d", 0, 0.5, 0.5], ["S", "4i", 0.1289, 0, 0.4504], ["S", "4i", 0.1579, 0, 0.1135], ["S", "4i", 0.3998, 0, 0.271]], "relaxed_in": "r²SCAN", "starting_structure": "a calculated one, made by putting other elements into a structure from the Materials Project or the Crystallography Open Database and relaxing it with the learned potential PET-OMat"}, "ground_state": {"method": "r²SCAN", "program": "our DFT code", "energy_above_hull_meV_per_atom": 0, "magnetic_order": "none"}, "notes_on_the_results": {"notes": ["VASP then ran HSE06 on two of the defect's structures and on the perfect cell, with the atoms held. Those are the states that were stable in r²SCAN or might become so, and the hybrid hasn't tested any other charge. The valence-band top is the perfect cell's highest level, moved by r²SCAN's step from its k-point to the true top, and the gap of 2.3 eV is HSE06's by our DFT code.", "As the Fermi level rises through the gap, the defect's charge goes from +1 to 0. (+1/0) is shallow: no deeper state of its electron was found, and a hydrogen-like model with a calculated band mass of 0.45 free-electron masses binds it by roughly 0.029 eV. No negative state was found to be stable in the gap.", "Counting from the valence-band top, the study from r²SCAN's energies, in the same gap, has (+1/0) shallow, about 0.029 eV from the conduction-band bottom by a hydrogen-like model.", "At a charge of +1, it has 7 S at 2.83 to 2.99 Å, where Sr had 7 S at 3.01 to 3.13 Å.", "In HSE06 some of the charge is in a band at a charge of 0, so that state is left out.", "At a charge of −1 the extra electrons spread widely from each of the search's usual starting structures that settled in PBEsol, whose conduction band lies too low. So four distorted starting structures were relaxed again at a k-point where that band lies 0.21 eV higher. The lowest structure that kept those electrons localised gave no such state back at the usual k-point, with its atoms held. A DX centre isn't ruled out.", "These further numbers aren't settled. A state at a charge of 0 isn't counted, since some of the charge is in a band. If it is counted, then by HSE06's own states, at +1 and 0, (+1/0) lies 0.07 eV inside the conduction band. The energy of so spread an electron depends on the cell. At its one k-point, the perfect crystal's lowest empty level lies 0.41 eV above the conduction-band bottom, and the electron gains up to 0.08 eV by exchange with itself."], "on_the_method": {"known_error": "This sort of defect wasn't checked systematically, but donors' levels deeper than 0.1 eV were 0.3 eV from measured ones on average, and anion vacancies' 0.5 eV."}}, "run_times": {"this_property": ["Our DFT code, r²SCAN single point (14 atoms, 36 k-points): 16 s on 4 vCPUs (Intel Xeon Platinum 8488C).", "Our DFT code, HSE06 single point with band energies (14 atoms, 36 k-points, bands at 2 k-points): 69 s on 16 vCPUs (AMD EPYC).", "Our DFT code, r²SCAN single point with band energies (14 atoms, 96 k-points, bands at 4 k-points): 42 s on 4 vCPUs (Intel Xeon).", "Our DFT code, r²SCAN DFPT Γ-point phonons, permittivity and Born charges with their ground state (14 atoms, 60 k-points, further k-points of its own for the field's response): 82 s on 16 vCPUs (AMD EPYC).", "pydefect, finite-size charge corrections, 11 runs: 2 to 3 s each on 4 vCPUs (AMD EPYC), summing to 26 s.", "Its runs, timed or not, include those on the perfect crystal, and the semilocal search for the defect's structures."]}}